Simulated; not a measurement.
{"series": "Exchange of hydroxide, oxide or water for H₂O₂, to give Ge(IV) with 2 × peroxide, at a net charge of q", "what_changes": "the net charge q, by protons", "about": "These values are gathered from the members' own records, and the series may have further members that aren't given here. A pair of members is compared in the methods that have both. The methods disagree on it if two put it in opposite orders, each by more than any stated margin, and it's otherwise too close to tell if one is within that margin. Signs are counted likewise. A percentage is null where the mean size is within the margin. Agreement between methods doesn't show that they're right.", "quantities": [{"quantity": "log₁₀ K of exchange, with 12 outer waters", "methods_and_checks": ["Single points in def2-TZVPD and SMD water, with any CCSD(T) in a local approximation (DLPNO) and near its basis limit, on B3LYP-D4's structures and vibrations of the lowest forms that a learned potential proposed, at 25 °C. Any CCSD(T) has ωB97M-V's outer waters. All methods share their arrangements, which scatter by about 6 kJ/mol a solute, so small differences between members may be chance. We found too few measured constants of this sort to check it. As a rough guide, this is the check of our binding constants. Against 553 binding constants that were measured, or follow from measured constants, ωB97M-V's values with 12 outer waters were 2.5 powers of ten off on average (50% of their mean size), with a mean error of +1.8."], "members": [{"member": "q = 0", "note": "[Ge(HO₂)(OH)₃(H₂O)] + H₂O₂ ⇌ [Ge(HO₂)₂(OH)₂(H₂O)] + H₂O.", "ωB97M-V": -2.6, "PBE0-D3(BJ)": -3.2, "r²SCAN-D4": -3.2, "CCSD(T)": -2.9}, {"member": "q = −1", "note": "[Ge(HO₂)(OH)₄]⁻ + H₂O₂ ⇌ [Ge(HO₂)₂(OH)₃]⁻ + H₂O.", "ωB97M-V": 1.2, "PBE0-D3(BJ)": 0.8, "r²SCAN-D4": 0.2, "CCSD(T)": 1.5}, {"member": "q = −2", "note": "[Ge(HO₂)(OH)₅]²⁻ + H₂O₂ ⇌ [Ge(HO₂)₂(OH)₄]²⁻ + H₂O.", "ωB97M-V": 2.3, "PBE0-D3(BJ)": 2.6, "r²SCAN-D4": 2.5, "CCSD(T)": 2.9}], "agreement": {"margin": 0.5, "all methods": {"on_each_member's_sign": {"agree": 2, "disagree": 0, "too_close_to_tell": 1}, "on_each_pair's_order": {"agree": 3, "disagree": 0}}, "PBE0-D3(BJ) against ωB97M-V": {"on_each_member's_sign": {"agree": 3, "disagree": 0}, "on_each_pair's_order": {"agree": 3, "disagree": 0}, "mean_difference": -0.233, "mean_absolute_difference_as_percent_of_the_mean_size": 21.3, "mean_absolute_difference_in_changes_between_members_as_percent_of_their_mean_size": 18.4}, "r²SCAN-D4 against ωB97M-V": {"on_each_member's_sign": {"agree": 2, "disagree": 0, "too_close_to_tell": 1}, "on_each_pair's_order": {"agree": 3, "disagree": 0}, "mean_difference": -0.467, "mean_absolute_difference_as_percent_of_the_mean_size": 29.5, "mean_absolute_difference_in_changes_between_members_as_percent_of_their_mean_size": 24.5}, "CCSD(T) against ωB97M-V": {"on_each_member's_sign": {"agree": 3, "disagree": 0}, "on_each_pair's_order": {"agree": 3, "disagree": 0}, "mean_difference": 0.2, "mean_absolute_difference_as_percent_of_the_mean_size": 19.7, "mean_absolute_difference_in_changes_between_members_as_percent_of_their_mean_size": 18.4}}}, {"quantity": "log₁₀ K of exchange, with no outer waters", "methods_and_checks": ["Single points in def2-TZVPD and SMD water, with any CCSD(T) in a local approximation (DLPNO) and near its basis limit, on B3LYP-D4's structures and vibrations of the lowest forms that a learned potential proposed, at 25 °C. Each species' form was chosen by ωB97M-V, allowing for outer waters, and so needn't be its lowest without them, or in another method. We found too few measured constants of this sort to check it. As a rough guide, this is the check of our binding constants. Against 553 binding constants that were measured, or follow from measured constants, ωB97M-V's values with no outer waters were 9.3 powers of ten off on average (185% of their mean size), with a mean error of +9.3."], "members": [{"member": "q = 0", "note": "[Ge(HO₂)(OH)₃(H₂O)] + H₂O₂ ⇌ [Ge(HO₂)₂(OH)₂(H₂O)] + H₂O.", "ωB97M-V": -3.3, "PBE0-D3(BJ)": -2.8, "r²SCAN-D4": -1.9, "LC-ωPBE-D3(BJ)": -3.5, "CCSD(T)": -3.5}, {"member": "q = −1", "note": "[Ge(HO₂)(OH)₄]⁻ + H₂O₂ ⇌ [Ge(HO₂)₂(OH)₃]⁻ + H₂O.", "ωB97M-V": 0.1, "PBE0-D3(BJ)": -0.2, "r²SCAN-D4": 0.5, "LC-ωPBE-D3(BJ)": -0.2, "CCSD(T)": 0.4}, {"member": "q = −2", "note": "[Ge(HO₂)(OH)₅]²⁻ + H₂O₂ ⇌ [Ge(HO₂)₂(OH)₄]²⁻ + H₂O.", "ωB97M-V": 3.2, "PBE0-D3(BJ)": 3.5, "r²SCAN-D4": 4.4, "LC-ωPBE-D3(BJ)": 3.1, "CCSD(T)": 3.8}], "agreement": {"margin": 0.5, "all methods": {"on_each_member's_sign": {"agree": 2, "disagree": 0, "too_close_to_tell": 1}, "on_each_pair's_order": {"agree": 3, "disagree": 0}}, "PBE0-D3(BJ) against ωB97M-V": {"on_each_member's_sign": {"agree": 2, "disagree": 0, "too_close_to_tell": 1}, "on_each_pair's_order": {"agree": 3, "disagree": 0}, "mean_difference": 0.167, "mean_absolute_difference_as_percent_of_the_mean_size": 16.7, "mean_absolute_difference_in_changes_between_members_as_percent_of_their_mean_size": 12.3}, "r²SCAN-D4 against ωB97M-V": {"on_each_member's_sign": {"agree": 2, "disagree": 0, "too_close_to_tell": 1}, "on_each_pair's_order": {"agree": 3, "disagree": 0}, "mean_difference": 1.0, "mean_absolute_difference_as_percent_of_the_mean_size": 45.5, "mean_absolute_difference_in_changes_between_members_as_percent_of_their_mean_size": 15.4}, "LC-ωPBE-D3(BJ) against ωB97M-V": {"on_each_member's_sign": {"agree": 2, "disagree": 0, "too_close_to_tell": 1}, "on_each_pair's_order": {"agree": 3, "disagree": 0}, "mean_difference": -0.2, "mean_absolute_difference_as_percent_of_the_mean_size": 9.1, "mean_absolute_difference_in_changes_between_members_as_percent_of_their_mean_size": 3.1}, "CCSD(T) against ωB97M-V": {"on_each_member's_sign": {"agree": 2, "disagree": 0, "too_close_to_tell": 1}, "on_each_pair's_order": {"agree": 3, "disagree": 0}, "mean_difference": 0.233, "mean_absolute_difference_as_percent_of_the_mean_size": 16.7, "mean_absolute_difference_in_changes_between_members_as_percent_of_their_mean_size": 12.3}}}, {"quantity": "the product's shortest bond from the centre to that ligand, in Å", "methods_and_checks": ["B3LYP-D4 in C-PCM water, with no outer waters. Each species' form was chosen by ωB97M-V, allowing for outer waters, and so needn't be its lowest without them, or in another method."], "members": [{"member": "q = 0", "note": "In [Ge(HO₂)₂(OH)₂(H₂O)].", "B3LYP-D4": 1.849}, {"member": "q = −1", "note": "In [Ge(HO₂)₂(OH)₃]⁻.", "B3LYP-D4": 1.912}, {"member": "q = −2", "note": "In [Ge(HO₂)₂(OH)₄]²⁻.", "B3LYP-D4": 1.988}]}]}